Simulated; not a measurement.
{"formula": "DyNiGa4", "space_group": "Cmcm", "property": "optical response and colour of a metal", "method": {"name": "r²SCAN", "program": "our DFT code", "known_error": "In our tests on 21 metals, its reflectance near 633 nm missed the measured one by 4 percentage points in the median, but by 19 to 28 in copper, TiN and AuAl₂, and in an earlier test by 38 in VN."}, "notes": ["The spectrum is that of independent particles, without local fields or spin–orbit coupling. The free electrons' damping isn't calculated, but taken as 0.1 eV. The transitions between bands are smeared by 0.1 eV, and their lifetimes, which would smooth peaks and dips, are left out.", "A reflectance is a flat surface's at normal incidence, and the colour is that of its mirror reflection in daylight. They and ε are means over polarisations. The film is free-standing and has that mean ε, and the sunlight is AM1.5G. The sphere is far smaller than the wavelength, and a value for a range is a mean over photon energy.", "The 4f electrons of Dy are held in the core, so every transition from or to them is missing.", "The lowest plasmon is taken as the first energy at which ε₁ rises through zero with an ε₂ under 2, or under 5 if that zero is sharp. The strongest peak of energy loss can lie far higher. Over 8 eV ε₁ often grazes zero, so the plasmon can be many eV wide, and another zero could have counted. Its energy hasn't been tested against measurement.", "The remaining notes are on the crystal's structure and ground state.", "Dy is calculated as trivalent, with its 4f electrons held in the core, so their moment and levels are left out. Its PAW file is pslibrary's, regenerated with an added f projector that was set by agreement with VASP."], "structure": {"cell": {"a": 4.056, "b": 15.141, "c": 6.525}, "sites": [["Dy", "4c", 0, 0.3811, 0.25], ["Ni", "4c", 0, 0.7243, 0.25], ["Ga", "4a", 0, 0, 0], ["Ga", "4c", 0, 0.5713, 0.25], ["Ga", "8f", 0, 0.1861, 0.052]], "relaxed_in": "r²SCAN", "starting_structure": "a calculated one from the Materials Project"}, "values": {"unscreened_plasma_energy_of_free_electrons_eV": 4.82, "least_unscreened_plasma_energy_over_polarisations_eV": 3.65, "polarisation_of_plasmon_and_onset": "along a", "lowest_plasmon_eV": 14.66, "interband_onset_eV": null, "reflectance_percent": {"450 nm": 60, "550 nm": 59, "633 nm": 61, "650 nm": 61}, "permittivity_at_633_nm": {"ε1": -3.2, "ε2": 27}, "interband_ε2": {"0.5 eV": 73, "0.75 eV": 55, "1 eV": 37, "1.25 eV": 34, "1.5 eV": 32, "2 eV": 27, "3 eV": 18, "5 eV": 8.0}, "plasmonic_quality_−ε1/ε2_at_633_nm": 0.12, "colour_CIELAB": {"L*": 82, "a*": 1, "b*": 0, "C*": 1}, "sunlight_absorbed_by_an_opaque_piece_percent": 36, "daylight_through_a_10_nm_film_percent": 17, "width_of_hyperbolic_range_eV": 0.0, "absorption_of_a_small_sphere_in_water_um2_per_um3": {"400 to 700 nm": 12, "700 to 1350 nm": 4.0}, "mean_interband_ε2_from_800_to_2500_nm": 44}, "ground_state": {"method": "r²SCAN", "program": "our DFT code", "energy_above_hull_meV_per_atom": 0, "magnetic_order_without_4f_moments": "none"}, "notes_on_the_results": {"notes": ["The free electrons' plasma energy is 4.82 eV (5.6 along a, 3.6 along b and 5.0 along c). The plasmon is given for light polarised along a, where the crystal conducts best. With the transitions between bands, the lowest plasmon lies at 14.66 eV, where that polarisation's ε₁ rises through zero and ε₂, with the free electrons' part, is 0.32.", "For light polarised along a, the ε₂ of the transitions between bands is already over 1 at 0.3 eV, the lowest energy that is looked at, so no onset is given. A clear window, in which it stays under 1 just above the plasmon, is looked for only where the plasmon lies under 5 eV.", "At 633 nm, depending on the polarisation, it reflects 58% along a, 62% along b and 62% along c, a contrast of 4 points.", "The absorption of a small sphere of it in water has no strong, clear peak between 0.5 and 5 eV, but rises to 65 μm² per μm³ by 5 eV. The sphere's plasmon needs ε₁ near −3.5 and a small ε₂.", "From 0.53 eV to 1.91 eV, ε₁ is negative for one polarisation and positive for another. But to count as hyperbolic it has to be larger in size than ε₂ in both, and no such range is 0.05 eV wide. Within that stretch it comes nearest at 1.20 eV, where ε is −15 + 30i along a, 9.0 + 42i along b and −6.6 + 35i along c."]}, "run_times": {"this_property": ["Our DFT code, r²SCAN single point with independent-particle optics (12 atoms, 360 k-points, 80 empty bands): 45 min on 4 vCPUs (AMD EPYC)."]}}